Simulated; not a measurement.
{"material": "amorphous Ag₂₄Sb₁₃Si₁₀Se₅₃", "nominal_atomic_percent": {"Ag": 24.0, "Sb": 13.0, "Se": 53.0, "Si": 10.0}, "how_its_cells_were_made": "The learned potential PET-MAD-S 1.6 cooled 6 melts of about 100 atoms (starting temperature 1400 to 1800 K) at 15 to 20 K/ps, under 1 GPa and with its pressure corrected to DFT's, to 45% of their starting temperature, and then to 300 K in a few ps. VASP, in r²SCAN+rVV10 without spin, then relaxed each glass's atoms and volume at 0 K. The melts were cooled under a load, which was chosen to bring six trial glasses near their measured densities. So fast a quench leaves more disorder than a real glass has, and the composition may really crystallise or unmix.", "cell": "Number 5 of 6. One cell's values scatter about the glass's.", "atoms_in_the_cell": {"Ag": 23, "Sb": 13, "Se": 52, "Si": 10}, "structure": {"method": "A learned potential's quench, last relaxed in r²SCAN+rVV10 by our DFT code.", "cubic_cell_side_angstrom": 13.685, "positions_angstrom": {"Ag": [[2.24, 9.16, 11.12], [13.4, 0.24, 1.08], [2.28, 3.05, 11.22], [4.05, 5.29, 3.06], [4.14, 10.4, 9.35], [0.76, 8.63, 3.38], [13.61, 8.36, 6.18], [7.91, 1.76, 4.24], [12.1, 10.25, 2.15], [0.41, 12.38, 3.82], [4.78, 0.24, 2.11], [0.5, 0.87, 12.06], [1.11, 7.26, 0.08], [2.47, 12.3, 6.1], [10.74, 0.36, 9.49], [1.71, 1.22, 9.17], [7.32, 6.56, 12.55], [10.44, 6.13, 8.38], [5.59, 1.7, 5.93], [10.7, 8.91, 5.78], [12.28, 2.68, 6.96], [6.13, 2.93, 2.33], [2.67, 10.83, 3.67]], "Sb": [[11.81, 6.34, 4.63], [13.68, 12.11, 9.62], [3.79, 6.12, 9.57], [7.4, 2.67, 8.9], [10.06, 4.12, 1.05], [4.78, 8.96, 6.28], [10.96, 12.45, 5.87], [7.85, 10.98, 2.12], [5.38, 0.06, 11.03], [6.88, 2.75, 13.09], [12.74, 6.95, 10.25], [5.29, 10.77, 13.12], [10.83, 9.9, 13.09]], "Se": [[5.11, 1.37, 8.67], [12.66, 10.32, 4.66], [10.22, 8.01, 10.18], [13.67, 2.89, 1.44], [8.82, 9.05, 3.62], [10.49, 11.59, 10.79], [6.23, 11.22, 10.69], [7.95, 12.64, 4.23], [0.61, 3.51, 9.34], [11.6, 7.71, 1.27], [5.93, 11.31, 7.21], [7.81, 1.05, 11.22], [4.66, 7.31, 11.81], [2.78, 1.28, 13.13], [5.79, 5.45, 0.99], [2.45, 9.08, 1.35], [10.11, 11.87, 1.12], [2.4, 12.52, 8.7], [12.28, 5.11, 12.03], [8.63, 2.04, 1.7], [8.69, 5.74, 2.54], [5.01, 3.74, 11.31], [2.21, 4.93, 13.39], [2.77, 8.3, 8.68], [9.86, 1.33, 6.1], [2.28, 9.62, 5.86], [12.13, 0.38, 3.58], [3.54, 2.65, 2.8], [9.67, 6.53, 5.99], [9.51, 10.64, 7.44], [13.55, 8.62, 11.99], [13.29, 11.58, 13.64], [7.12, 3.68, 6.12], [5.6, 6.64, 4.64], [3.32, 4.39, 6.83], [4.36, 13.59, 4.75], [0.87, 2.59, 5.36], [8.59, 0.51, 7.93], [6.11, 6.22, 8.38], [13.46, 5.81, 6.73], [2.9, 11.47, 12.25], [8.76, 4.38, 12.33], [1.51, 5.96, 3.47], [12.71, 13.54, 7.6], [11.77, 1.48, 11.64], [8.32, 8.68, 13.67], [5.29, 10.09, 3.83], [10.71, 3.64, 8.89], [13.01, 9.79, 8.52], [2.28, 12.75, 1.99], [11.21, 3.72, 4.04], [6.23, 13.03, 0.22]], "Si": [[4.46, 5.3, 12.91], [13.03, 2.45, 3.66], [9.41, 7.77, 1.84], [12.28, 3.38, 10.51], [10.81, 10.04, 9.21], [2.28, 2.89, 0.95], [1.47, 4.9, 5.42], [1.74, 11.08, 0.54], [5.89, 11.93, 5.05], [5.45, 5.28, 6.38]]}}, "density": {"method": "The volume that VASP's r²SCAN+rVV10 gave after the learned potential's quench.", "known_error": "It was about 4% under the measured density in 32 chalcogenide glasses and films.", "g_per_cm3": 5.48}, "thermal_conductivity": {"method": "Calculated by the harmonic theory of Allen and Feldman, in r²SCAN+rVV10 without spin, by our plane-wave PAW DFT code. That relaxed the cell's atoms again at its volume, to 0.003 eV/Å, and found its force constants by perturbation theory, at 420 eV and Γ. They were interpolated to 4×4×4 wavevectors, with the long-ranged forces of the Born charges. A mode's diffusivity sums its couplings to the others by the heat flux, and we gave that sum's delta function a Gaussian's standard deviation of 0.38 meV, which is four spacings of the lower half of the modes. The modes have Bose–Einstein statistics, and the structure is frozen at every temperature. Anharmonicity, the long free paths of sound waves, any electrons' heat and a film's interfaces are left out.", "known_error": "It usually reads low, and it failed its check on changes. For about 35 chalcogenide glasses and films at room temperature, it gave a median of about 0.75 of the measured value, and 0.6 to 1.15 for eight in ten. Most bulk selenides read about 0.7, as did Ge₂Sb₂Te₅, the best-measured film, while one laboratory's films and two Te-rich glasses mostly read high. It followed the changes among bulk Ge–Ga–Se glasses, but among like tellurides it did worse than assuming none. Other temperatures are unchecked, and many such glasses soften or crystallise below 600 K.", "at_300_k_w_per_m_k": 0.177, "along_x_y_and_z_at_300_k_w_per_m_k": [0.155, 0.185, 0.191], "by_temperature_w_per_m_k": {"100 K": 0.156, "150 K": 0.168, "200 K": 0.173, "250 K": 0.175, "300 K": 0.177, "400 K": 0.179, "500 K": 0.179, "600 K": 0.18}}, "dielectric_response": {"method": "Perturbation theory in r²SCAN+rVV10 by our DFT code, on one shifted k-point, with the ions' part from the harmonic modes at Γ. One soft mode can dominate that part in a cell.", "known_error": "These weren't checked against measurements, and defect levels in a quenched cell's gap can inflate them. In 99 chalcogenide cells the electronic constant was a median 6% above that of a method in VASP, and the static one 9%. In this cell, the program warned that the k-points may be too few for this response.", "electronic_dielectric_constant": 9.29, "static_dielectric_constant": 19.3, "mean_born_charges_e": {"Ag": 1.04, "Sb": 3.51, "Se": -1.84, "Si": 2.62}}, "run_times": ["r²SCAN+rVV10 relaxation, perturbation theory with a field and Allen–Feldman sums in our DFT code (98 atoms): 3,096 s on 16 vCPUs (AMD EPYC)."]}